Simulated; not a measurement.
{"formula": "BiAlTeO6", "space_group": "P312", "property": "orbital make-up of the electronic states", "method": {"name": "r²SCAN, with Löwdin's projections of the states", "program": "our DFT code", "known_error": "In our tests on 61 crystals, our DFT code and VASP agreed within 0.05 eV on a centre and 1 point on a share nine times in ten, but another choice of orbitals often changes a share by 10 to 60% of itself, and typically moves a centre by 0.1 eV, or by 0.3 for an early metal's d and 0.7 for a metal's p."}, "notes": ["Our DFT code projects the states on free atoms' orbitals, made orthogonal by Löwdin's method, and our own script averages over energy, so counts and shares are approximate.", "A shell's centre is the mean energy of the middle 80% of its filled states, over all its element's atoms, and its marks are the means around their 10% and 90% points. Its count includes its share of the bonds, so a formally empty shell has one too.", "What a shell has below the lowest energy that is counted, as in the 2s bands of N, O and F, is left out, so its count can be short.", "Energies are from the valence-band top, and states are counted down to −12 eV, or −17 for Bi 6s and Te 5s. A shell may have gaps between its marks, so its centre is a mean and needn't be a level. Weight in a distant band can pull a mark far out, and the centre too.", "The shares of the highest filled and the lowest empty state are means over any states that are degenerate with them. Those within 0.3 eV can differ, since a flatter band nearby can outweigh that state.", "The rest of the states lies in shells that aren't named, such as most elements' outer s, or in no orbital, as between the atoms.", "These states are calculated without spin–orbit coupling, which would split Bi 6p and Te 5p.", "The remaining notes are on the crystal's structure and ground state.", "With spin–orbit coupling a gap in r²SCAN is usually too narrow, so it needn't be nearer the real one than the gap without."], "structure": {"cell": {"a": 5.078, "c": 5.019}, "sites": [["Bi", "1a", 0, 0, 0], ["Al", "1d", "1/3", "2/3", 0.5], ["Te", "1f", "2/3", "1/3", 0.5], ["O", "6l", 0.0024, 0.3749, 0.2893]], "relaxed_in": "r²SCAN", "starting_structure": "a calculated one from the Open Quantum Materials Database"}, "values": {"filled_shells": {"Bi 6s": {"electrons_per_atom": 1.9, "centre_eV": -8.24, "lower_mark_eV": -10.7, "upper_mark_eV": -0.8}, "Bi 6p": {"electrons_per_atom": 1.2, "centre_eV": -4.37, "lower_mark_eV": -6.6, "upper_mark_eV": -2.5}, "Al 3p": {"electrons_per_atom": 0.6, "centre_eV": -4.47, "lower_mark_eV": -6.6, "upper_mark_eV": -2.6}, "Te 5s": {"electrons_per_atom": 0.7, "centre_eV": -10.0, "lower_mark_eV": -10.9, "upper_mark_eV": -8.3}, "Te 5p": {"electrons_per_atom": 1.3, "centre_eV": -5.95, "lower_mark_eV": -6.5, "upper_mark_eV": -4.1}, "O 2p": {"electrons_per_atom": 5.1, "centre_eV": -3.21, "lower_mark_eV": -6.6, "upper_mark_eV": -1.3}}, "shares_within_0.3_eV_of_the_valence_band_top_percent": {"O 2p": 77, "Bi 6s": 18, "Bi 6p": 1, "the rest": 3}, "shares_within_0.3_eV_of_the_conduction_band_bottom_percent": {"O 2p": 35, "Bi 6p": 28, "Te 5s": 23, "the rest": 13}, "shares_of_the_highest_filled_state_percent": {"O 2p": 79, "Bi 6s": 19, "the rest": 2}, "shares_of_the_lowest_empty_state_percent": {"O 2p": 29, "Bi 6p": 27, "Te 5s": 23, "the rest": 21}}, "ground_state": {"method": "r²SCAN", "program": "our DFT code", "energy_above_hull_meV_per_atom": 0, "magnetic_order": "none"}, "notes_on_the_results": {"notes": ["The remaining notes are on the crystal's structure and ground state.", "Without spin–orbit coupling, a wide gap in r²SCAN of an oxide of Bi is typically within about 10% of the measured edge of absorption."]}, "run_times": {"this_property": ["Our DFT code, r²SCAN single point with density of states (9 atoms, 180 k-points, 1,859-point k-mesh for the density of states): 11 s on 16 vCPUs (AMD EPYC)."]}}